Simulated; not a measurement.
{"formula": "PdAu2Bi2Sb2", "space_group": "C2/m", "property": "Mössbauer parameters", "of": {"nucleus": "121Sb"}, "method": {"name": "r²SCAN+rVV10", "program": "dft", "known_error": "In our tests its isomer shifts missed 16 measured ones by 0.5 mm/s on average, and its quadrupole couplings missed 83 measured ones of various elements, three of them Sb's, by 10% in the median."}, "notes": ["The parameters are for atoms at rest. Velocities are for the γ ray of 37.13 keV. The coupling is eQVzz, for the ground level's tabulated quadrupole moment Q of −543 mb (Stone, IAEA, INDC(NDS)-0833, 2021).", "The isomer shift is against InSb, from the density at the nucleus by a straight line that is fitted to the measured shifts of 16 sites. In our tests that line put InSb itself at +0.47 mm/s, and not at zero. How well it ranks similar crystals hasn't been tested.", "Spin–orbit coupling is left out, which can move the gradients at and beside Au, Bi and Sb. In our tests it moved some heavy elements' by next to nothing, and Bi's in Bi₂Se₃ by over half."], "caution": "The crystal's structure or ground state is in some doubt; see the notes after the results.", "values": {"sites": {"Sb": {"isomer_shift_mm_per_s": -2.14, "quadrupole_coupling_mm_per_s": -0.78, "Vzz_1e21_V_per_m2": 1.78, "asymmetry": 0.1, "Vzz_axis": "towards a neighbouring Au"}}}, "structure": {"cell": {"a": 12.953, "b": 4.169, "c": 7.323, "beta": 119.96}, "sites": [["Pd", "2a", 0, 0, 0], ["Au", "4i", 0.1648, 0, 0.8308], ["Bi", "4i", 0.4847, 0, 0.7259], ["Sb", "4i", 0.2401, 0, 0.2807]], "relaxed_in": "r²SCAN+rVV10", "starting_structure": "a calculated one from the Alexandria database"}, "ground_state": {"method": "r²SCAN+rVV10", "program": "dft", "energy_above_hull_meV_per_atom": 91, "magnetic_order": "none"}, "notes_on_the_results": {"notes": ["By Löwdin's projections, Sb's valence shell holds 1.82 s and 3.37 p electrons, of which the p orbital along the axis of Vzz holds 1.12 electrons, and the two across it 1.13 each on average. These counts move charge from anions to cations, so they compare only between sites with like neighbours, and to about 0.03 electron. In our tests an imbalance of under 0.2 electron followed the gradient poorly. In a few test crystals an s electron was worth about −19 mm/s of shift, and a p electron +1.", "The remaining notes are on the crystal's structure and ground state.", "Started from a learned potential's guess instead, DFT relaxes the crystal into another form, with space group C2/m and 24.58 Å³ per atom, which is 14 meV per atom lower, and which the energy above the hull doesn't count."]}, "run_times": {"this_property": ["r²SCAN+rVV10 single point with electric field gradients, 2 runs (7 atoms): 12 s (1,215 k-points) and 21 s (2,400 k-points) on 16 vCPUs (AMD EPYC).", "r²SCAN+rVV10 single point (7 atoms, 576 k-points): 11 s on 16 vCPUs (AMD EPYC).", "Together these used 12 vCPU-minutes."]}}